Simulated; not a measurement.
{"material": "HfSi₂ on Ga₂AsP(001)", "family": "semiconductors under one contact", "design": {"semiconductor": "Ga2AsP", "face": "(001)", "contact": "HfSi2"}, "name": "HfSi₂ on Ga₂AsP(001)", "semiconductor": "Ga2AsP", "semiconductor_face": "(001)", "contact": "HfSi2", "contact_structure": "C49", "contact_space_group": "Cmcm", "spin": "none, so any magnetic order is left out", "terminating_element": null, "segregated_element": null, "method": "Periodic cells of alternating semiconductor and contact, each with two interfaces and its own orientation of the contact, which takes the strain. The learned potential PET-MAD chose each cell's endings and arrangement. Our DFT code then relaxed all but the semiconductor's middle in r²SCAN (PAW, 480 eV). A barrier joins r²SCAN's Fermi level to the bulk's HSE06 band edges through the electrostatic potential in that middle, with spin–orbit coupling in the valence edge. It and the interface energy are means of the cell's two interfaces. The interface energy is against the bulk semiconductor and the strained contact, whose strain energy is the learned potential's, at the chemical potentials given, which are in the middle of any range that is left free, and against the pure element for any added atoms. That with no reservoir has each cell at the potentials that favour it least, of those that the two crystals allow with the difference between the two mixed elements held as given. A relaxation has settled once its forces are under 0.12 eV/Å and the next step promises under 0.03 eV, or once they are under 0.35 eV/Å and two steps have gained under 0.03 eV.", "check_against_measurements": {"summary": "The calculated electron barriers were compared with 84 published values, for cleanly laid metals and a few silicides on 16 semiconductors, and their difference between two semiconductors under one contact was 0.42 eV off (root mean square), or 0.38 eV without two partly finished cases. Diamond, SiC, GaN and ZnO were then set aside, as their barriers had been 0.6 to 1.2 eV off in separate checks of changing the contact, and on the other eleven it was 0.30 eV off, against 0.58 eV for predicting none, with barriers that were 0.16 eV too low on average, and nearly 0.4 eV on ZnS, ZnTe and CdTe. The difference between two contacts on one III–V crystal was worse than predicting none, and so was that between two nitrides or other such compounds on Si or Ge. On Ge, counting a later comparison, six of the seven contacts that were calculated under 0.35 eV measure 0.49 to 0.60. The ordered alloys, InAs, GaSb, AlSb, AlP, BP, BAs, BeTe, CdSe, the polar faces of CdS, compound contacts on any of these but Si and Ge, hole barriers, interface energies and the effect of changing the face are unchecked.", "properties": {"electron barrier": {"bar": "missed, with an error in a change of 0.42 eV, against a bar of 0.40 and 1.50 for predicting no change, once two partly finished cases are counted", "least_change_taken_as_resolved": "0.45 eV"}}, "failed": {"a barrier's change between two contacts on one III–V crystal": "an error in a change of 0.22 eV, against a bar of 0.40 and 0.17 for predicting no change", "a barrier's change between two nitrides or other such compounds on Si or Ge": "an error in a change of 0.36 eV, against a bar of 0.40 and 0.26 for predicting no change"}}, "notes": ["arsenic's chemical potential is against its layers as r²SCAN relaxed them, which lie much further apart than in grey arsenic", "every interface is clean and at 0 K; the search lets the outer 3 to 4 Å of each crystal mix, which for a reactive metal can take up most or all of the contact, as that may be only 11 Å thick", "the search is short and can miss the lowest arrangement, and the barriers have no image lowering or band bending", "the k-mesh is shifted to leave out the zone's centre, so states at a band's very edge aren't sampled; a negative barrier means that the Fermi level lies in the band, and its size is rough", "VASP supplied the band edges' small steps from the k-mesh to the true extrema, and the spin–orbit shift", "the two mixed elements' chemical potentials differ as the energies of formation of GaAs and GaP do, or as nearly as the contact allows", "Ga₂AsP is an ordered crystal, which stands for the alloy with equal parts"], "caution": "Some of these results are doubtful; see the notes after them.", "electron_barrier_eV": 1.15, "hole_barrier_eV": 0.66, "hse06_band_gap_eV": 1.81, "interface_energy_J_per_m2": -0.25, "interface_energy_with_no_reservoir_J_per_m2": 0.64, "values_are": "means over the cells", "cells_without_a_result": 0, "barrier_standard_error_eV": 0.14, "barrier_standard_error_is": "from the 0.14 eV by which such a contact's cells usually scatter", "chemical_potentials_against_the_elements_eV": {"Ga": -0.44, "As": -0.44, "P": -0.59, "Hf": -0.84, "Si": -0.42}, "cells": [{"contact_face": "(010)", "contact_strains_percent": [-3.5, -3.8], "area_angstrom2": 61.8, "formula": "As20Ga36Hf20P22Si30", "electron_barrier_eV": 1.15, "hole_barrier_eV": 0.66, "interface_energy_J_per_m2": -0.25, "k_mesh": [4, 4, 1], "largest_force_eV_per_angstrom": 0.045, "relaxation_settled": true, "thickest_mixed_layer_angstrom": 0.0, "contact_atoms": 50, "contact_atoms_over_3.6_angstrom_from_the_semiconductors": 26, "structure_from_the_learned_potential": {"lattice_angstrom": [[7.861, 0.0, 0.0], [0.0, 7.861, 0.0], [3.546, 2.709, 39.919]], "species": ["Si", "Si", "Si", "Si", "Si", "Si", "Si", "Si", "Si", "Si", "Hf", "Hf", "Hf", "Hf", "Hf", "P", "P", "P", "P", "P", "Ga", "Ga", "Ga", "Ga", "As", "As", "As", "As", "Ga", "Ga", "Ga", "Ga", "P", "P", "P", "P", "Ga", "Ga", "Ga", "Ga", "As", "As", "As", "As", "Ga", "Ga", "Ga", "Ga", "P", "P", "P", "P", "Ga", "Ga", "Ga", "Ga", "As", "As", "As", "As", "Ga", "Ga", "Ga", "Ga", "P", "P", "P", "P", "Ga", "Ga", "Ga", "Ga", "As", "As", "As", "As", "Ga", "Ga", "Ga", "Ga", "P", "P", "P", "P", "Ga", "Ga", "Ga", "Ga", "As", "As", "As", "As", "P", "Hf", "Hf", "Hf", "Hf", "Hf", "Si", "Si", "Si", "Si", "Si", "Si", "Si", "Si", "Si", "Si", "Hf", "Hf", "Hf", "Hf", "Hf", "Si", "Si", "Si", "Si", "Si", "Si", "Si", "Si", "Si", "Si", "Hf", "Hf", "Hf", "Hf", "Hf"], "cartesian_positions_angstrom": [[1.961, 7.856, -16.201], [1.186, 5.489, -16.179], [2.739, 2.36, -16.179], [6.677, 6.279, -16.178], [5.107, 1.572, -16.178], [3.536, 4.721, -16.175], [0.387, 3.13, -16.175], [5.892, 3.924, -16.169], [4.327, 7.077, -16.172], [7.457, 0.772, -16.172], [0.402, 7.037, -14.052], [3.525, 0.805, -14.05], [5.105, 5.504, -14.017], [6.682, 2.342, -14.016], [1.962, 3.923, -13.967], [7.454, 4.672, -13.109], [4.331, 3.173, -13.112], [2.761, 6.385, -13.099], [1.164, 1.46, -13.1], [5.892, 7.853, -12.839], [4.004, 7.522, -11.247], [7.782, 0.335, -11.245], [0.664, 4.129, -11.067], [3.27, 3.722, -11.066], [0.138, 6.126, -9.791], [3.796, 1.729, -9.787], [4.028, 5.671, -9.724], [7.762, 2.186, -9.72], [6.015, 5.877, -8.332], [5.776, 1.981, -8.33], [2.043, 5.952, -8.29], [1.889, 1.905, -8.289], [5.896, -0.002, -6.984], [5.895, 3.929, -6.96], [1.965, 7.858, -6.908], [1.964, 3.928, -6.985], [0.0, 0.0, -5.61], [7.861, 3.931, -5.61], [3.93, 7.862, -5.61], [3.93, 3.931, -5.61], [0.0, 1.965, -4.171], [0.0, 5.896, -4.171], [3.93, 1.965, -4.171], [3.93, 5.896, -4.171], [5.896, 1.965, -2.731], [5.896, 5.896, -2.731], [1.965, 1.965, -2.731], [1.965, 5.896, -2.731], [5.896, 0.0, -1.39], [5.896, 3.931, -1.39], [1.965, 7.862, -1.39], [1.965, 3.931, -1.39], [0.0, 0.0, -0.048], [7.861, 3.931, -0.048], [3.93, 7.862, -0.048], [3.93, 3.931, -0.048], [0.0, 1.965, 1.39], [0.0, 5.896, 1.39], [3.93, 1.965, 1.39], [3.93, 5.896, 1.39], [5.896, 1.965, 2.83], [5.896, 5.896, 2.83], [1.965, 1.965, 2.83], [1.965, 5.896, 2.83], [5.896, 0.0, 4.172], [5.896, 3.931, 4.172], [1.965, 7.862, 4.172], [1.965, 3.931, 4.172], [0.0, 0.0, 5.513], [7.861, 3.931, 5.513], [3.93, 7.862, 5.513], [3.93, 3.931, 5.513], [0.003, 1.966, 6.976], [0.0, 5.894, 6.894], [3.928, 1.968, 6.971], [3.929, 5.893, 6.973], [5.951, 5.817, 8.359], [1.908, 5.964, 8.364], [5.89, 1.875, 8.421], [1.972, 2.078, 8.431], [2.133, 0.076, 9.714], [5.726, 3.857, 9.732], [6.084, 7.729, 9.75], [1.748, 4.068, 9.782], [4.089, 7.176, 10.933], [3.762, 4.598, 10.938], [0.257, 0.018, 11.113], [7.552, 3.921, 11.195], [7.861, 1.921, 12.793], [1.488, 6.607, 13.023], [3.177, 3.463, 13.055], [4.698, 0.389, 13.061], [6.391, 5.063, 13.127], [3.964, 5.841, 14.02], [2.339, 1.125, 14.084], [5.541, 2.734, 14.085], [7.051, 7.4, 14.102], [0.787, 4.275, 14.105], [3.144, 7.418, 16.205], [6.29, 1.133, 16.213], [3.936, 1.917, 16.212], [2.371, 5.069, 16.214], [0.781, 0.346, 16.217], [1.582, 2.7, 16.216], [4.729, 4.277, 16.218], [5.501, 6.624, 16.227], [7.087, 3.48, 16.234], [0.006, 5.847, 16.241], [0.007, 1.913, 18.37], [3.154, 3.488, 18.363], [1.581, 6.632, 18.367], [6.293, 5.059, 18.374], [4.72, 0.342, 18.362], [0.793, 4.273, 19.198], [3.935, 5.846, 19.203], [2.366, 1.13, 19.199], [7.08, 7.419, 19.199], [5.508, 2.699, 19.205], [7.08, 3.494, 20.758], [2.36, 5.064, 20.758], [0.793, 0.346, 20.755], [5.507, 6.637, 20.755], [3.935, 1.916, 20.761], [0.004, 5.854, 21.603], [3.149, 7.418, 21.604], [1.577, 2.705, 21.597], [6.297, 1.131, 21.598], [4.719, 4.279, 21.597]]}, "structure_relaxed_in_r2scan": {"lattice_angstrom": [[7.861, 0.0, 0.0], [0.0, 7.861, 0.0], [3.544, 2.708, 39.979]], "species": ["Si", "Si", "Si", "Si", "Si", "Si", "Si", "Si", "Si", "Si", "Hf", "Hf", "Hf", "Hf", "Hf", "P", "P", "P", "P", "P", "Ga", "Ga", "Ga", "Ga", "As", "As", "As", "As", "Ga", "Ga", "Ga", "Ga", "P", "P", "P", "P", "Ga", "Ga", "Ga", "Ga", "As", "As", "As", "As", "Ga", "Ga", "Ga", "Ga", "P", "P", "P", "P", "Ga", "Ga", "Ga", "Ga", "As", "As", "As", "As", "Ga", "Ga", "Ga", "Ga", "P", "P", "P", "P", "Ga", "Ga", "Ga", "Ga", "As", "As", "As", "As", "Ga", "Ga", "Ga", "Ga", "P", "P", "P", "P", "Ga", "Ga", "Ga", "Ga", "As", "As", "As", "As", "P", "Hf", "Hf", "Hf", "Hf", "Hf", "Si", "Si", "Si", "Si", "Si", "Si", "Si", "Si", "Si", "Si", "Hf", "Hf", "Hf", "Hf", "Hf", "Si", "Si", "Si", "Si", "Si", "Si", "Si", "Si", "Si", "Si", "Hf", "Hf", "Hf", "Hf", "Hf"], "cartesian_positions_angstrom": [[1.964, 7.857, -16.207], [1.187, 5.488, -16.187], [2.74, 2.366, -16.187], [6.682, 6.282, -16.198], [5.105, 1.572, -16.198], [3.54, 4.718, -16.19], [0.386, 3.135, -16.191], [5.894, 3.927, -16.19], [4.332, 7.081, -16.186], [7.456, 0.772, -16.187], [0.414, 7.036, -14.071], [3.514, 0.818, -14.07], [5.124, 5.509, -14.031], [6.663, 2.345, -14.032], [1.964, 3.926, -13.983], [7.466, 4.654, -13.118], [4.322, 3.2, -13.116], [2.784, 6.397, -13.105], [1.143, 1.456, -13.104], [5.894, 7.859, -12.813], [3.991, 7.552, -11.242], [7.795, 0.312, -11.24], [0.659, 4.124, -11.086], [3.27, 3.737, -11.086], [0.132, 6.118, -9.778], [3.798, 1.745, -9.776], [4.019, 5.687, -9.727], [7.77, 2.177, -9.725], [6.001, 5.879, -8.328], [5.789, 1.985, -8.326], [2.043, 5.956, -8.283], [1.886, 1.906, -8.282], [5.896, 0.0, -6.984], [5.896, 3.932, -6.954], [1.965, 7.862, -6.904], [1.965, 3.932, -6.982], [0.0, 0.0, -5.61], [7.861, 3.931, -5.61], [3.93, 7.862, -5.61], [3.93, 3.931, -5.61], [0.0, 1.965, -4.171], [0.0, 5.896, -4.171], [3.93, 1.965, -4.171], [3.93, 5.896, -4.171], [5.896, 1.965, -2.731], [5.896, 5.896, -2.731], [1.965, 1.965, -2.731], [1.965, 5.896, -2.731], [5.896, 0.0, -1.39], [5.896, 3.931, -1.39], [1.965, 7.862, -1.39], [1.965, 3.931, -1.39], [0.0, 0.0, -0.048], [7.861, 3.931, -0.048], [3.93, 7.862, -0.048], [3.93, 3.931, -0.048], [0.0, 1.965, 1.39], [0.0, 5.896, 1.39], [3.93, 1.965, 1.39], [3.93, 5.896, 1.39], [5.896, 1.965, 2.83], [5.896, 5.896, 2.83], [1.965, 1.965, 2.83], [1.965, 5.896, 2.83], [5.896, 0.0, 4.172], [5.896, 3.931, 4.172], [1.965, 7.862, 4.172], [1.965, 3.931, 4.172], [0.0, 0.0, 5.513], [7.861, 3.931, 5.513], [3.93, 7.862, 5.513], [3.93, 3.931, 5.513], [0.001, 1.966, 6.978], [-0.001, 5.895, 6.89], [3.928, 1.969, 6.965], [3.926, 5.894, 6.976], [5.954, 5.81, 8.356], [1.899, 5.974, 8.364], [5.886, 1.875, 8.427], [1.973, 2.072, 8.434], [2.114, 0.074, 9.718], [5.742, 3.861, 9.73], [6.068, 7.724, 9.736], [1.757, 4.071, 9.763], [4.077, 7.18, 10.94], [3.769, 4.59, 10.94], [0.222, 0.002, 11.099], [7.588, 3.956, 11.178], [7.859, 1.928, 12.731], [1.477, 6.644, 13.014], [3.203, 3.484, 13.042], [4.671, 0.363, 13.055], [6.396, 5.037, 13.128], [3.965, 5.838, 14.034], [2.339, 1.15, 14.073], [5.535, 2.711, 14.079], [7.038, 7.378, 14.11], [0.8, 4.299, 14.111], [3.145, 7.422, 16.214], [6.29, 1.128, 16.225], [3.934, 1.918, 16.22], [2.374, 5.07, 16.215], [0.779, 0.352, 16.22], [1.578, 2.706, 16.226], [4.725, 4.275, 16.226], [5.497, 6.626, 16.228], [7.09, 3.481, 16.233], [0.005, 5.847, 16.244], [0.005, 1.918, 18.384], [3.151, 3.491, 18.379], [1.581, 6.636, 18.374], [6.288, 5.06, 18.382], [4.717, 0.346, 18.379], [0.791, 4.277, 19.235], [3.933, 5.849, 19.24], [2.364, 1.135, 19.235], [7.08, 7.421, 19.232], [5.506, 2.7, 19.238], [7.078, 3.49, 20.769], [2.36, 5.062, 20.769], [0.794, 0.344, 20.764], [5.508, 6.635, 20.762], [3.936, 1.917, 20.771], [0.003, 5.853, 21.627], [3.149, 7.415, 21.63], [1.576, 2.703, 21.626], [6.296, 1.127, 21.634], [4.72, 4.281, 21.635]]}}], "notes_on_the_results": {"notes": ["in cell 1 the two interfaces together are rich in the semiconductor's anions, as the search could choose among a face's endings and add atoms; a real contact with fewer to draw on could have another barrier", "a negative interface energy may mean that the two crystals gain by reacting, or may come from where a free chemical potential was put in its range. The barrier is that of the arrangements found, and another search could give a different one", "the search could add or remove atoms at the chemical potentials given, as if from a reservoir, and the interface energy includes what that gained; had the two crystals been their only source, with pure elements left over or the alloy's proportions shifted, the same cells would give 0.64 J/m², or less if those elements reacted in turn", "along (001) this ordered alloy is a stack of pure planes, and the search tried only three of each face's four endings, so which parent compound's layer meets the contact, and a surplus of up to a plane, may come from that limit or from only a slight preference"]}, "run_times": ["structure search with the learned potential PET-MAD (128 atoms): 641 s on 16 vCPUs (Intel Xeon).", "r²SCAN relaxation in our DFT code (128 atoms): 139 s on 16 vCPUs (Intel Xeon).", "r²SCAN single point in our DFT code (128 atoms): 1,451 s on 16 vCPUs (Intel Xeon)."]}